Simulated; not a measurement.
{"formula": "HgIn2Te4", "space_group": "I-42m", "property": "the gap and the moments in a hybrid functional", "method": {"name": "a hybrid functional, starting from the crystal as relaxed in r²SCAN+rVV10", "program": "dft", "settings": {"hybrid": "B3LYP"}, "run_in": "B3LYP", "as_run": ["The DFT code calculated the crystal as relaxed in r²SCAN+rVV10, with no atom moved, in B3LYP, which has 20% exact exchange at every range, with parameters fitted to molecules."], "in_general": "Bands and any moments are made self-consistent in the hybrid from the ground state's magnetic order, with atoms held and without spin–orbit coupling. The less a crystal screens, the more exact exchange it needs. In our tests against 125 nonmagnetic solids' measured gaps, HSE06 was mostly nearer where PBE0 gave under 5 eV, which averaged 0.5 too wide. PBE0 was nearer above. Beyond 6.5 eV both fell short. The DFT code gives the levels and the moments, and our own scripts find the band edges among them.", "caveats": ["Spin–orbit coupling, which is left out, may narrow this gap. In our tests on 257 tellurides, pooled over methods from PBE and r²SCAN to hybrids and G₀W₀, it took 0.2 eV off the gap in the median, and up to 0.6.", "Two orderings of Hg and In have been reported. This is the one in I-42m, and the one in I-4 is calculated apart."]}, "notes": ["The DFT code calculated the crystal as relaxed in r²SCAN+rVV10, with no atom moved, in B3LYP, which has 20% exact exchange at every range, with parameters fitted to molecules."], "structure": {"cell": {"a": 6.217, "c": 12.663}, "sites": [["Hg", "2a", 0, 0, 0], ["In", "4d", 0, 0.5, 0.25], ["Te", "8i", 0.2794, 0.2794, 0.1131]], "relaxed_in": "r²SCAN+rVV10", "starting_structure": "a guess, made by ordering Hg and In as in a defect stannite, in the cell of an entry of the Crystallography Open Database"}, "values": {"band_gap_by_B3LYP_in_eV": 1.45}, "notes_on_the_results": {"notes": ["Band gap (B3LYP): 1.45 eV, direct, at Γ. Spin–orbit coupling, which is left out, may narrow this gap. In our tests on 257 tellurides, pooled over methods from PBE and r²SCAN to hybrids and G₀W₀, it took 0.2 eV off the gap in the median, and up to 0.6. r²SCAN+rVV10's own gap is 0.86 eV, and direct."]}, "run_times": {"this_calculation": ["B3LYP single point (7 atoms, 75 k-points): 23 s on 16 vCPUs (AMD EPYC).", "B3LYP single point with band energies (7 atoms, 75 k-points, bands at 4 k-points): 2.1 min on 16 vCPUs (Intel Xeon).", "Together these used 39 vCPU-minutes."]}}